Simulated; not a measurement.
{"material": "perovskite SrTiO₃ with 4 La for Sr and 4 Sc for Ti in 8 formula units, with its cations in a quasi-random order, stress-free", "wanted": "its permittivity, soft modes and gap, as a capacitor's dielectric", "series": ["perovskite SrTiO₃ with 4 La for Sr and 4 M for Ti in 8 formula units, with its cations in a quasi-random order, stress-free: M changes", "perovskite SrTiO₃ with 4 La for Sr in 8 formula units, made neutral, with its cations in a quasi-random order, stress-free: what makes it neutral changes", "perovskite SrTiO₃ with n times 1 La for Sr and 1 Sc for Ti, with its cations in a quasi-random order, stress-free: the share changes", "perovskite SrTiO₃ with 4 M for Sr and 4 Sc for Ti in 8 formula units, with its cations in a quasi-random order, stress-free: M changes", "perovskite ATiO₃ with 4 La for A and 4 Sc for Ti in 8 formula units, with its cations in a quasi-random order, stress-free: A changes"], "method": "Plane-wave PAW DFT in VASP 6.6.1 (a patched build, r10), at 0 K and without spin, in a neutral periodic cell, Sr₄La₄Ti₄Sc₄O₂₄. It has a cutoff of 600 eV, mostly the GW potentials, a correction for Pulay stress, and 8 k-points, moved a quarter of a step off Γ. Its cations' order is the one in that cell whose pair correlations are nearest to a random alloy's. The learned potential PET-MAD searched for distortions from 34 shaken starts, and PBEsol relaxed its lowest 3 minima and went on from the lowest. As the cell repeats, its added La and Sc atoms form an endless network of sites under 4 Å apart. Each functional relaxed the atoms and the lattice itself, and went on downhill wherever a vibration at Γ was unstable, alone or with a strain, whose stiffness was taken from the learned potential. So only distortions with this cell's period were tried. Force constants are by central differences: along all 117 directions in PBEsol, and along the soft and polar ones (18 in r²SCAN+rVV10 and 25 in the LDA) in the others, with PBEsol's between the rest. Optical permittivities and Born charges are by perturbation theory, which VASP doesn't have for meta-GGAs. So each permittivity that is labelled r²SCAN+rVV10 has that functional's structure and forces, but PBEsol's optical part and Born charges on that structure. For fields of 1 MV/cm, the atoms are relaxed at fixed strain under the field's forces on their zero-field Born charges, with the symmetry that the field leaves. Gaps are on a finer mesh through Γ. A hybrid's is for the r²SCAN+rVV10 structure, as PBEsol's gap there plus the hybrid's change from it on a coarse mesh. The dielectric-dependent hybrid is PBE0 with its share of exact exchange set to 1 over PBEsol's mean optical permittivity there.", "definitions": "Permittivities are relative and at fixed strain, for one domain with classical ions at 0 K, and have no part from moving walls, hopping defects or carriers. a, b and c are the conventional axes of the ideal perovskite structure, as this cell deforms them. Where it shears them, values along a, b and c are along the three perpendicular directions that lie nearest to them. A mean is a third of the trace. A numerical range is for every force constant being 0.1 eV/Å² stiffer or softer, and a permittivity is given as over a value where a direction that carries a dipole is too flat to resolve. The permittivity between two fields is the change in electric displacement over the change in field, each applied to the relaxed cell. An axis's soft mode is the lowest transverse vibration that gives at least a tenth of the ions' permittivity along it, or else the one that gives most. Where several give about a tenth, a slight change in the forces can change which that is. A negative frequency is an imaginary one. A polar distortion is one that allows a polarisation which the ions on their ideal sites wouldn't, and may be only a dopant's off-centring. Shifts are from the nearest ideal sites, less the anions' mean shift. Their polarisation has no part from the electrons, and includes that of the atoms that move around a dopant or vacancy, which isn't ferroelectricity. Space groups hold within 0.012 Å, and coordinations are Hoppe's effective ones. A cell's framework is the bonds of the cations on Ti's sites, up to 1.3 times each one's mean length. The cell counts as its phase while it keeps most of the ideal framework's bonds, gains few others, and keeps roughly its shape, so it may be tilted, distorted, or rebuilt around a dopant.", "known_errors": ["Against measurements, where the first method is judged by marks that were set beforehand. In these checks alone, a cell with any polar distortion counts as having a 1/ε of 0, since none of the measured crystals is ferroelectric.", "1/ε of titanates and KTaO₃ at room temperature, in r²SCAN+rVV10, PBEsol and the LDA: 5 values are off by a mean 46%, 61% and 32%, or with signs −43%, −61% and −12% (mark 20%). That misses. Scored again afterwards, with each polar cell's own permittivity: 5 values are off by a mean 36%, 42% and 32%, or with signs −33%, −41% and −12%.", "1/ε of rutile, titanates and BaZrO₃ under 50 K, in r²SCAN+rVV10, PBEsol and the LDA: 6 values are off by a mean 32%, 49% and 31%, or with signs −27%, −49% and −2.7% (mark 20%). That misses.", "1/ε between undoped oxides or their axes, in r²SCAN+rVV10, PBEsol and the LDA: 20 changes are off by 23%, 24% and 26% of their mean size (mark 50%); the sign is right in 20, 20 and 20 of 20 (mark 80%). That passes. Scored again afterwards, with each polar cell's own permittivity: 20 changes are off by 24%, 26% and 26% of their mean size; the sign is right in 20, 19 and 20 of 20.", "1/ε with doping or alloying, in rutile, perovskites and MgO, where Al in rutile has only a sign, in r²SCAN+rVV10, PBEsol and the LDA: 7 changes are off by 132%, 122% and 136% of their mean size (mark 50%); the sign is right in 8, 5 and 7 of 10 (mark 80%). That misses. Scored again afterwards, with each polar cell's own permittivity: 7 changes are off by 62%, 72% and 63% of their mean size; the sign is right in 8, 6 and 7 of 10.", "Whether a crystal, alloy or strained film is ferroelectric when cold, in r²SCAN+rVV10, PBEsol and the LDA: it's right in 17, 15 and 17 of 19 (mark 80%). That passes.", "SrTiO₃'s permittivity between ±1 MV/cm at room temperature, from a fit that is probably extrapolated, and which of two directions in rutile a field lowers more, in r²SCAN+rVV10, PBEsol and the LDA: 1 value is off by 39%, 54% and 17%, or with signs 39%, 54% and 17% (mark 30%); the sign is right in 1, 1 and 1 of 1 (mark 100%). That misses.", "Undoped oxides' soft modes at room temperature, in r²SCAN+rVV10, PBEsol and the LDA: 11 values are off by a mean 17%, 27% and 15%, or with signs −14%, −27% and −9% (mark 15%). That misses.", "Undoped oxides' lattice constants at room temperature, in r²SCAN+rVV10, PBEsol and the LDA: 12 values are off by a mean 0.2%, 0.3% and 1.2%, or with signs −0.2%, −0.3% and −1.2% (mark 0.5%). That passes.", "Undoped oxides' optical permittivity, which for the first method is PBEsol's on its structure, in r²SCAN+rVV10, PBEsol and the LDA: 7 values are off by a mean 15%, 16% and 15%, or with signs 15%, 16% and 15% (mark 10%). That misses.", "Undoped oxides' gaps, mostly optical ones, in HSE06, the dielectric-dependent hybrid, r²SCAN+rVV10, PBEsol and the LDA: 18 values are off by a mean 8%, 6%, 29%, 42% and 40%, or with signs −2.6%, 3.0%, −29%, −42% and −40% (mark 10%); 11 changes are off by 38%, 20%, 38%, 48% and 43% of their mean size (mark 50%); the sign is right in 10, 11, 10, 9 and 10 of 11 (mark 80%). That passes.", "Undoped SrTiO₃ is slightly ferroelectric here in r²SCAN+rVV10 and PBEsol, but not in the LDA, so a change that undoes this can raise its permittivity. The real crystal isn't polar even when cold, because of its ions' quantum motion, which is left out here.", "A ferroelectric cell's permittivity is that of one frozen domain. So a dopant or strain that makes it more polar can lower it here, and yet raise it at room temperature, by bringing the Curie point nearer. No such permittivity has a check against measurements.", "A finer k-mesh moved a soft mode's force constant by up to 0.1 eV/Å² in rutile, anatase and SrTiO₃, which is about 3% of a permittivity of 100, and 30% of one of 1,000. Equivalent axes can differ by as much. Four cases were repeated whole on finer meshes, which moved their gaps by under 1%.", "In the first 63 repeats in Quantum ESPRESSO, with other potentials, PBEsol's 1/ε differed by a median 3%. Soft crystals differed more: KTaO₃'s permittivity was about 330 here and 2,500 there, and BaO's 109 and 75.", "A doped cell is one arrangement, and not an average over them. So the arrangement, and the cell's shape, can decide the sign of a change, and of a trend with the share.", "The learned potential slightly favours polar forms. Of the first 135 cells that were searched again from another seed, two ended lower, by 1 and 4 meV per formula unit. "], "doubts": ["Some of these results are doubtful; see the notes after them."], "static_permittivity_along_a_b_c": {"r²SCAN+rVV10": [48.7, 57.6, 47.7], "PBEsol": [48.9, 53.5, 47.6], "LDA": [56.1, 68.7, 51.1]}, "mean_static_permittivity": {"r²SCAN+rVV10": 51.3, "PBEsol": 50.0, "LDA": 58.6}, "principal_static_permittivities": {"r²SCAN+rVV10": [46.8, 46.9, 60.2], "PBEsol": [46.6, 46.7, 56.6], "LDA": [50.0, 54.4, 71.5]}, "optical_permittivity_along_a_b_c": {"PBEsol on the r²SCAN+rVV10 structure": [5.37, 5.39, 5.47], "PBEsol": [5.36, 5.37, 5.44], "LDA": [5.43, 5.44, 5.51]}, "along b (the most polarisable axis in PBEsol)": {"static_permittivity's_numerical_range": {"r²SCAN+rVV10": [55.2, 60.3], "PBEsol": [51.5, 55.7], "LDA": [65.0, 73.1]}, "permittivity_between_fields_of_±1_MV_per_cm": {"r²SCAN+rVV10": 95.3, "PBEsol": 99.8, "LDA": 84.6}, "polarisation_gained_in_each_field_uC_per_cm2": {"r²SCAN+rVV10": [4.26, 12.44], "PBEsol": [4.12, 13.38], "LDA": [4.62, 10.19]}, "energy_stored_in_each_field_J_per_cm3": {"r²SCAN+rVV10": [2.04, 4.82], "PBEsol": [1.99, 5.53], "LDA": [2.15, 4.38]}}, "soft_mode_along_a_b_c_per_cm": {"r²SCAN+rVV10": [144, 144, 148], "PBEsol": [153, 147, 145], "LDA": [137, 65, 148]}, "its_share_of_the_ions'_permittivity": {"r²SCAN+rVV10": [0.1, 0.22, 0.17], "PBEsol": [0.11, 0.23, 0.23], "LDA": [0.15, 0.12, 0.17]}, "the_cell's_lowest_and_highest_optical_vibration_per_cm": {"PBEsol": [64, 752]}, "gap_eV": {"r²SCAN+rVV10": 2.9, "PBEsol": 2.55, "LDA": 2.41, "HSE06": 4.1, "dielectric-dependent hybrid": 4.23}, "dielectric-dependent_hybrid's_share_of_exact_exchange": 0.185, "space_group": {"r²SCAN+rVV10": "P1, with a polar distortion", "PBEsol": "P1, with a polar distortion", "LDA": "P1, with a polar distortion"}, "a_b_c_A": {"r²SCAN+rVV10": [3.969, 3.97, 3.984], "PBEsol": [3.958, 3.962, 3.974], "LDA": [3.922, 3.924, 3.936]}, "angles_deg": {"r²SCAN+rVV10": [90.1, 90.2, 90.2], "PBEsol": [89.9, 90.1, 90.2], "LDA": [90.1, 90.2, 90.2]}, "volume_per_formula_unit_A3": {"r²SCAN+rVV10": 62.78, "PBEsol": 62.31, "LDA": 60.58}, "mean_polar_shift_of_Ti_along_a_b_c_A": {"r²SCAN+rVV10": [0.044, 0.034, 0.06], "PBEsol": [0.05, 0.042, 0.065], "LDA": [0.037, 0.027, 0.053]}, "polarisation_of_the_ions'_shifts_by_formal_charges_uC_per_cm2": {"r²SCAN+rVV10": 10.4, "PBEsol": 11.6, "LDA": 9.7}, "mean_angle_at_the_anions_that_join_octahedra_deg": {"r²SCAN+rVV10": 158.0, "PBEsol": 156.7, "LDA": 157.1}, "what_explains_them_in_r²SCAN+rVV10": {"by_element": {"Sr": {"mean_bond_A": 2.683, "shortest_bond_A": 2.441, "coordination": 8.7, "largest_shift_A": 0.16, "mean_PBEsol_born_charge_along_a_b_c_e": [2.59, 2.69, 2.51]}, "La": {"mean_bond_A": 2.577, "shortest_bond_A": 2.353, "coordination": 7.9, "largest_shift_A": 0.22, "mean_PBEsol_born_charge_along_a_b_c_e": [4.06, 4.1, 4.35]}, "Ti": {"mean_bond_A": 1.955, "shortest_bond_A": 1.891, "coordination": 5.7, "largest_shift_A": 0.11, "mean_PBEsol_born_charge_along_a_b_c_e": [5.94, 5.91, 5.97]}, "Sc": {"mean_bond_A": 2.073, "shortest_bond_A": 2.029, "coordination": 5.9, "largest_shift_A": 0.05, "mean_PBEsol_born_charge_along_a_b_c_e": [4.38, 4.34, 4.62]}, "O": {"largest_shift_A": 0.51, "mean_PBEsol_born_charge_along_a_b_c_e": [-2.83, -2.84, -2.91]}}, "framework's_bonds": {"ideal": 48, "lost": 0, "new": 0}, "valence_edge": {"over_the_mean_potential_at_the_oxygen_cores_eV": 121.9, "elements'_shares": {"O": 0.94}}, "conduction_edge": {"over_the_mean_potential_at_the_oxygen_cores_eV": 124.81, "elements'_shares": {"Ti": 0.84, "O": 0.09}}}, "changes": {"from": "perovskite SrTiO₃, stress-free", "1000 over the mean static permittivity": {"r²SCAN+rVV10": 18.0, "PBEsol": 16.9, "LDA": 15.6, "methods_agree_on_the_sign": "yes"}, "the permittivity between fields of ±1 MV/cm along the most polarisable axis": {"r²SCAN+rVV10": -143.7, "PBEsol": -167.2, "LDA": -110.4, "methods_agree_on_the_sign": "yes"}, "the gap, in eV": {"r²SCAN+rVV10": 0.52, "PBEsol": 0.43, "LDA": 0.43, "HSE06": 0.61, "dielectric-dependent hybrid": 0.81, "methods_agree_on_the_sign": "yes"}}, "r²SCAN+rVV10_structure": {"cell_A": [[7.939, -0.015, -0.011], [-0.015, 7.94, -0.008], [-0.011, -0.008, 7.967]], "fractional_positions": {"Sr": "0.0008 0.9882 0.9871; 0.0025 0.9975 0.4877; 0.0025 0.4926 0.9901; 0.5008 0.0113 0.5135", "La": "0.0016 0.4935 0.4981; 0.5031 0.0125 0.0103; 0.5054 0.5100 0.0202; 0.5024 0.5182 0.5162", "Ti": "0.2567 0.2469 0.2598; 0.2495 0.2561 0.7576; 0.2491 0.7581 0.7527; 0.7605 0.2497 0.2518", "Sc": "0.2477 0.7529 0.2504; 0.7519 0.2485 0.7499; 0.7514 0.7530 0.2516; 0.7523 0.7510 0.7516", "O": "0.2776 0.2703 0.9954; 0.9977 0.2931 0.2377; 0.2140 0.0125 0.2267; 0.2285 0.2367 0.4951; 0.0126 0.2180 0.7677; 0.2894 0.9990 0.7706; 0.2151 0.7304 0.9888; 0.0005 0.7150 0.3023; 0.2920 0.4912 0.2661; 0.2950 0.7582 0.5098; 0.0129 0.7802 0.7129; 0.2159 0.4937 0.7252; 0.7193 0.2889 0.0085; 0.4933 0.2120 0.2609; 0.7768 0.0128 0.2096; 0.7709 0.2175 0.4883; 0.4901 0.2863 0.7225; 0.7079 0.0006 0.7941; 0.7797 0.7033 0.0008; 0.4974 0.7793 0.1944; 0.7033 0.4895 0.2868; 0.6974 0.7745 0.5008; 0.4895 0.6997 0.7864; 0.7847 0.4974 0.7003"}}, "notes_on_the_results": {"doubts": ["In r²SCAN+rVV10, PBEsol and the LDA a field of 1 MV/cm seems to switch the cell to another polarisation or form, which may even lie slightly lower, so the permittivity between the fields includes that jump, and may not be reversible.", "In r²SCAN+rVV10, PBEsol and the LDA the cell is polar, so its permittivity may be a frozen ferroelectric's, and far from that at room temperature."]}, "run_times": ["a search with the learned potential PET-MAD, 3 runs (20 to 40 atoms): 70 to 169 s each on 16 vCPUs (AMD EPYC).", "PBEsol relaxation in VASP, 4 runs (40 atoms): 409 to 1,006 s each on 32 vCPUs (AMD EPYC, Intel Xeon).", "PBEsol forces on displaced atoms in VASP, 13 runs (40 atoms): 1,449 to 2,875 s each on 32 vCPUs (AMD EPYC, Intel Xeon).", "r²SCAN+rVV10 relaxation in VASP, 2 runs (40 atoms): 993 to 1,573 s each on 32 vCPUs (AMD EPYC, Intel Xeon).", "PBEsol permittivity and Born charges by perturbation theory in VASP, 2 runs (40 atoms): 1,978 to 2,267 s each on 32 vCPUs (AMD EPYC).", "r²SCAN+rVV10 forces on displaced atoms in VASP, 7 runs (40 atoms): 1,019 to 1,683 s each on 32 vCPUs (AMD EPYC, Intel Xeon).", "r²SCAN+rVV10 relaxation under constant forces in VASP, 5 runs (40 atoms): 1,541 to 2,384 s each on 32 vCPUs (AMD EPYC, Intel Xeon).", "r²SCAN+rVV10 levels on a fine mesh in VASP (40 atoms): 1,009 s on 32 vCPUs (AMD EPYC).", "PBEsol relaxation under constant forces in VASP, 3 runs (40 atoms): 501 to 1,308 s each on 32 vCPUs (AMD EPYC).", "PBEsol levels on a fine mesh in VASP, 2 runs (40 atoms): 582 to 674 s each on 32 vCPUs (AMD EPYC, Intel Xeon).", "LDA relaxation in VASP (40 atoms): 705 s on 32 vCPUs (AMD EPYC).", "LDA forces on displaced atoms in VASP, 5 runs (40 atoms): 319 to 2,236 s each on 32 vCPUs (AMD EPYC, Intel Xeon).", "LDA permittivity and Born charges by perturbation theory in VASP (40 atoms): 1,806 s on 32 vCPUs (AMD EPYC).", "LDA relaxation under constant forces in VASP, 2 runs (40 atoms): 435 to 1,146 s each on 32 vCPUs (AMD EPYC).", "LDA levels on a fine mesh in VASP (40 atoms): 631 s on 32 vCPUs (AMD EPYC).", "HSE06 single point in VASP, 3 runs (20 to 40 atoms): 371 to 1,573 s each on 32 vCPUs (AMD EPYC).", "dielectric-dependent hybrid single point in VASP (40 atoms): 896 s on 32 vCPUs (Intel Xeon).", "PBEsol relaxation in VASP, 4 runs (20 atoms): 125 to 726 s each on 16 vCPUs (AMD EPYC).", "PBEsol forces on displaced atoms in VASP, 4 runs (20 atoms): 819 to 1,289 s each on 16 vCPUs (AMD EPYC).", "r²SCAN+rVV10 relaxation in VASP, 3 runs (20 atoms): 293 to 1,237 s each on 16 vCPUs (AMD EPYC, Intel Xeon).", "PBEsol permittivity and Born charges by perturbation theory in VASP, 2 runs (20 atoms): 1,308 to 2,696 s each on 16 vCPUs (AMD EPYC).", "r²SCAN+rVV10 forces on displaced atoms in VASP, 5 runs (20 atoms): 593 to 1,093 s each on 16 vCPUs (AMD EPYC, Intel Xeon).", "LDA relaxation in VASP, 2 runs (20 atoms): 294 to 856 s each on 16 vCPUs (AMD EPYC).", "LDA forces on displaced atoms in VASP, 3 runs (20 atoms): 135 to 513 s each on 16 vCPUs (AMD EPYC).", "PBEsol levels on a fine mesh in VASP, 2 runs (20 atoms): 169 to 176 s each on 16 vCPUs (AMD EPYC)."]}